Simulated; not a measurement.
{"formula": "Ba2SrO3", "space_group": "P-3m1", "property": "Seebeck coefficient against doping and temperature", "of": {"carriers": "holes"}, "method": {"name": "Boltzmann equation at a constant relaxation time, on HSE06's bands with spin–orbit coupling, as our own script fitted them to its levels and r²SCAN's", "program": "The DFT code and BoltzTraP2 26.3.1", "known_error": "In our only tests with gaps over 1 eV in r²SCAN, on three oxides and TiCoSb, whose gaps reach 2.2 eV, it fell short of all 14 measured coefficients, typically by a third. Our checks add no k-points between the lines that a note describes, so a value can occasionally be off by several times what they show, above all where many bands cross near an edge, as in a supercell."}, "notes": ["Each mass is that of one parabolic band with as many holes and the same conductivity or Seebeck coefficient.", "The values without an axis are for grains of all orientations side by side.", "While one sign of carrier conducts, the coefficient depends on how the relaxation time changes with energy, and not on its length. The second set of values has scattering in proportion to the density of states, which in doped crystals missed measurements by more, nearly always falling short, and sometimes had the wrong sign.", "Doping only moves the Fermi level in the static crystal's bands, which is crude at 10²¹ per cm³. Phonon drag and polarons are left out, and whether the crystal can be so doped or so heated isn't calculated.", "The remaining notes are on the crystal's structure and ground state.", "The gap in r²SCAN is typically 20 to 30% too narrow, by our tests."], "caution": "Some of these results are doubtful; see the notes after them.", "structure": {"cell": {"a": 3.822, "c": 9.419}, "sites": [["Ba", "2d", "1/3", "2/3", 0.3265], ["Sr", "1a", 0, 0, 0], ["O", "1b", 0, 0, 0.5], ["O", "2d", "1/3", "2/3", 0.8467]], "relaxed_in": "r²SCAN", "starting_structure": "a calculated one from the Open Quantum Materials Database"}, "values": {"net_doping_per_cm3": [1e+18, 1e+19, 1e+20, 1e+21], "seebeck_coefficient_microvolt_per_K": {"300 K": [727, 529, 334, 160], "600 K": [828, 630, 432, 241], "900 K": [882, 684, 486, 291]}, "seebeck_coefficient_with_scattering_by_density_of_states_microvolt_per_K": {"300 K": [642, 444, 250, 88], "600 K": [757, 558, 361, 176], "900 K": [823, 625, 427, 235]}, "seebeck_coefficient_by_axis_microvolt_per_K": {"a": {"300 K": [730, 532, 337, 162], "600 K": [827, 629, 431, 238], "900 K": [877, 679, 481, 285]}, "c": {"300 K": [716, 518, 324, 152], "600 K": [833, 634, 437, 248], "900 K": [900, 701, 503, 310]}}, "conductivity_over_relaxation_time_1e18_per_ohm_m_s": {"300 K": [0.013, 0.13, 1.3, 11], "600 K": [0.0092, 0.092, 0.91, 8.6], "900 K": [0.0074, 0.074, 0.74, 7.1]}, "conductivity_over_relaxation_time_by_axis_1e18_per_ohm_m_s": {"a": {"300 K": [0.015, 0.15, 1.5, 13], "600 K": [0.011, 0.11, 1.1, 10], "900 K": [0.0086, 0.086, 0.85, 8.2]}, "c": {"300 K": [0.0087, 0.087, 0.85, 7.1], "600 K": [0.006, 0.06, 0.59, 5.6], "900 K": [0.0051, 0.051, 0.51, 5.0]}}, "fermi_level_below_the_valence_band_top_eV": {"300 K": [-0.15, -0.09, -0.03, 0.04], "600 K": [-0.37, -0.25, -0.13, -0.01], "900 K": [-0.62, -0.44, -0.26, -0.07]}, "conductivity_mass_in_electron_masses": {"300 K": [2.2, 2.2, 2.2, 2.5], "600 K": [3.1, 3.1, 3.1, 3.3], "900 K": [3.8, 3.8, 3.8, 3.9]}, "seebeck_mass_in_electron_masses": {"300 K": [6.1, 6.1, 6.2, 6.7], "600 K": [6.7, 6.7, 6.7, 6.8], "900 K": [6.8, 6.8, 6.8, 6.8]}, "highest_power_factor_over_relaxation_time_1e10_W_per_m_K2_s": {"300 K": 28, "600 K": 50, "900 K": 60}, "doping_at_that_power_factor_per_cm3": {"300 K": 1e+21, "600 K": 1e+21, "900 K": 1e+21}, "seebeck_coefficient_at_that_power_factor_microvolt_per_K": {"300 K": 160, "600 K": 241, "900 K": 291}, "gap_of_these_bands_eV": 3.68}, "ground_state": {"method": "r²SCAN", "program": "dft", "energy_above_hull_meV_per_atom": 21, "magnetic_order": "none"}, "notes_on_the_results": {"notes": ["The bands are r²SCAN's, corrected by a fit to HSE06's own levels at 58 k-points. Near the edges the fit misses a point that is left out of it by about 2 meV, on average.", "The bands have a gap of 3.68 eV, against a gap of 2.73 eV in r²SCAN with spin–orbit coupling.", "Within 0.3 eV of their top, the valence bands have maxima at M (3 valleys), at M (3 valleys, 0.07 eV lower), at Γ (one valley, 0.23 eV lower), at K (2 valleys, 0.25 eV lower) and further off at other points. Valleys with a barrier of under 15 meV between them count as one. Where two bands cross, the interpolation can make the crossing look like a valley.", "The sums count the calculated bands' states within 1.2 eV of the band edges, with BoltzTraP2's limit on the Fermi function's argument (fd._FD_XMAX) set to 60. For the second set, our script finds the mean squared velocity at each energy in bins of 0.005 meV, on up to eight randomly shifted k-meshes.", "BoltzTraP2 interpolated the bands from 447 k-points that symmetry leaves distinct, and misses further points near the edges by about 1 meV. The crystal's lattice planes lie up to 9.4 Å apart, so each k-point near a band edge was put on a line of 16 across the zone, at right angles to those planes. As a check, the sums were repeated with lines of half as many, and with a Fourier series that is smoother from one line to the next, each time with other random shifts. That changes the given tables of Seebeck coefficients and conductivities by 4% or less, with a coefficient's size taken as at least 86 μV/K and at most 500.", "The highest power factor is sought among the dopings of 10¹⁷ to 10²¹ per cm³ that give the coefficient the carriers' own sign, and leave the Fermi level within 0.5 eV of the gap. At 300, 600 and 900 K it is still rising at one of those limits."]}, "run_times": {"this_property": ["r²SCAN+SOC single point with band energies, 2 runs (6 atoms, 72 k-points): 9 s (bands at 50 k-points) and 11 s (bands at 100 k-points) on 16 vCPUs (AMD EPYC).", "r²SCAN+SOC single point with band energies, 3 runs (6 atoms, 72 k-points): from 9 s (bands at 4 k-points) to 16 s (bands at 34 k-points) on 4 vCPUs (AMD EPYC), summing to 39 s.", "Gaussian-process model of a hybrid's correction to the bands, 3 runs: 2 s each on 4 vCPUs (AMD EPYC), summing to 6 s.", "HSE06+SOC single point with band energies, 2 runs (6 atoms, 50 k-points, light settings): 42 s (bands at 20 k-points) and 62 s (bands at 28 k-points) on 16 vCPUs (AMD EPYC).", "r²SCAN+SOC single point with band energies, 2 runs (6 atoms, 72 k-points): 12 s (bands at 146 k-points) and 19 s (bands at 147 k-points) on 16 vCPUs (Intel Xeon).", "BoltzTraP2, band interpolation and Boltzmann transport, 3 runs (6 atoms, 9 bands): from 19 s (447 irreducible k-points) to 23 s (279 irreducible k-points) on 4 vCPUs (AMD EPYC), summing to 65 s.", "BoltzTraP2, band interpolation and search for valleys (6 atoms, 9 bands, 160 irreducible k-points): 5 s on 4 vCPUs (AMD EPYC).", "Together these used 49 vCPU-minutes."]}}